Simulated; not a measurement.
{"formula": "Ba2GaSe4", "space_group": "P2_1/c", "property": "relaxed structure and ground state", "method": {"name": "optB86b-vdW", "program": "VASP 6.6.1", "in_general": "The crystal is relaxed with density functional theory in VASP, a plane-wave PAW code, using optB86b-vdW, a nonlocal van der Waals functional, with spin. DFT starts from a learned potential's guess (PET-MAD or PET-OMat) where that lies near the starting structure, and from the starting structure too where the guess goes far. A few collinear magnetic orders are tried wherever a moment survives, and the relaxation keeps the starting symmetry unless such an order lowers it. All this is at 0 K, for perfectly ordered crystals, without zero-point energy, spin–orbit coupling or a Hubbard U. VASP gives the energies, forces and stresses, and our own optimiser moves the atoms and the cell, with the stress corrected for the finite cutoff."}, "structure": {"cell": {"a": 13.232, "b": 6.438, "c": 20.57, "beta": 104.46}, "sites": [["Ba", "4e", 0.0258, 0.2322, 0.1874], ["Ba", "4e", 0.1191, 0.2378, 0.4615], ["Ba", "4e", 0.3525, 0.7431, 0.4505], ["Ba", "4e", 0.3915, 0.2351, 0.2828], ["Ga", "4e", 0.1966, 0.6803, 0.6006], ["Ga", "4e", 0.3877, 0.1739, 0.5978], ["Se", "4e", 0.08, 0.7276, 0.1669], ["Se", "4e", 0.1079, 0.7362, 0.4815], ["Se", "4e", 0.1865, 0.0468, 0.3246], ["Se", "4e", 0.1878, 0.0756, 0.8239], ["Se", "4e", 0.2277, 0.1967, 0.1259], ["Se", "4e", 0.3756, 0.7026, 0.1156], ["Se", "4e", 0.3847, 0.2453, 0.4832], ["Se", "4e", 0.4543, 0.736, 0.32]], "relaxed_in": "optB86b-vdW", "starting_structure": "a calculated one from the Materials Project", "before_relaxation": {"space_group": "P2_1/c", "cell": {"a": 13.436, "b": 6.541, "c": 21.035, "beta": 104.29}, "sites": [["Ba", "4e", 0.0275, 0.2315, 0.1876], ["Ba", "4e", 0.1184, 0.2372, 0.462], ["Ba", "4e", 0.3542, 0.7432, 0.4515], ["Ba", "4e", 0.3932, 0.235, 0.2838], ["Ga", "4e", 0.1965, 0.6831, 0.5998], ["Ga", "4e", 0.3849, 0.1769, 0.5982], ["Se", "4e", 0.0793, 0.7272, 0.1644], ["Se", "4e", 0.1108, 0.735, 0.4827], ["Se", "4e", 0.1867, 0.0503, 0.3258], ["Se", "4e", 0.1879, 0.0802, 0.8251], ["Se", "4e", 0.2286, 0.1868, 0.1258], ["Se", "4e", 0.3726, 0.693, 0.1157], ["Se", "4e", 0.3837, 0.2453, 0.4857], ["Se", "4e", 0.4579, 0.7362, 0.3218]]}}, "values": {"volume_Å3_per_atom": 30.3, "density_g_per_cm3": 5.17, "formation_energy_eV_per_atom": -1.488, "band_gap_eV": 0.95, "least_direct_gap_eV": 0.95, "magnetic_order": "none"}, "notes_on_the_results": {"notes": ["Relaxed Ba₂GaSe₄: space group P2_1/c, 56 atoms in the primitive cell, 30.30 Å³ per atom, 5.17 g/cm³", "Neighbours: Ba1 has 9 Se at 3.24 to 3.61 Å. Ba2 has 8 Se at 3.23 to 3.49 Å. Ba3 has 8 Se at 3.28 to 3.59 Å [BaSe₈ triangular dodecahedron]. Ba4 has 8 Se (7 at 3.26 to 3.42 and 1 at 4.15 Å) and 1 Ga at 3.84 Å [1 more Se at 4.54 Å]. Ga1 and Ga2 have 4 Se at 2.38 to 2.49 Å [GaSe₄ tetrahedron, angles 100 to 127°]. Se1 and Se8 have 1 Ga at 2.38 to 2.41 Å and 4 Ba at 3.23 to 3.61 Å. Se2 has 1 Ga at 2.46 Å and 5 Ba at 3.24 to 3.49 Å. Se3 and Se4 have 1 Se at 2.43 Å and 5 Ba at 3.26 to 3.59 Å. Se5 has 2 Ga at 2.47 and 2.49 Å (113° apart) and 3 Ba (1 at 3.24, 1 at 3.35 and 1 at 3.42 Å). Se6 has 2 Ga at 2.43 and 2.46 Å (113° apart) and 2 Ba at 3.27 and 3.35 Å. Se7 has 1 Ga at 2.39 Å and 5 Ba (4 at 3.28 to 3.43 and 1 at 4.15 Å).", "Formation energy: −1.488 eV per atom, from bcc Ba (space group Im-3m), α-Ga (space group Cmce) and trigonal Se (space group P3_121).", "Magnetism: no moments survive from a start with parallel spins.", "Band gap (optB86b-vdW): 0.95 eV, direct, at the zone-boundary point k = (0, 0.5, 0). Here k is in the reciprocal axes of the conventional cell."]}, "run_times": {"this_calculation": ["The learned potential PET-MAD, first guess at the structure, which DFT may not use (56 atoms): 14 s on 4 vCPUs (AMD EPYC).", "VASP, optB86b-vdW single point, 2 runs (56 atoms): 6.8 min (4 k-points, spin-polarised, light settings) and 26 min (18 k-points) on 32 vCPUs (AMD EPYC).", "The learned potential PET-OMat, finite-difference Hessian to precondition DFT's relaxation, 2 runs (56 atoms): 15 to 27 s each on 4 vCPUs.", "VASP, optB86b-vdW relaxation, 2 runs (56 atoms): 30 min (4 k-points, 6 steps) and 39 min (8 k-points, 4 steps) on 32 vCPUs (AMD EPYC).", "VASP, optB86b-vdW single point with band energies (56 atoms, 8 k-points, bands at 77 k-points): 79 min on 32 vCPUs (AMD EPYC).", "Together these used 96 vCPU-hours."]}}